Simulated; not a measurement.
{"series": "The ions of Pd(CO)ₙ, in the gas", "what_changes": "the number of CO ligands, n", "about": "These values are gathered from the members' own records, and the series may have further members that aren't given here. A pair of members is compared in the methods that have both. The methods disagree on it if two put it in opposite orders, each by more than any stated margin, and it's otherwise too close to tell if one is within that margin. Signs are counted likewise. A percentage is null where the mean size is within the margin. Agreement between methods doesn't show that they're right.", "quantities": [{"quantity": "the vertical ionisation energy, in eV", "methods_and_checks": ["Single points in PySCF, in a triple-zeta basis with diffuse functions (quadruple zeta for CCSD(T)), on ωB97X-D3(BJ) structures, with a shared spin–orbit shift and, unless the value is vertical, zero-point energy. A member may never have been made. The check that follows covers only the members that are marked as within it. On 24 measured vertical ionisation energies of transition metals' compounds (d⁰ and d¹⁰ halides and oxides, metallocenes and two carbonyls), ωB97M-V is off by a mean of 0.22 eV (2.3%), which passes the limit of 5% that was set beforehand, as do its trends."], "members": [{"member": "Pd(CO)", "ωB97M-V": 8.49, "PBE0-D3(BJ)": 8.58, "r²SCAN-D4": 8.74, "B2GP-PLYP-D3(BJ)": 8.77, "CCSD(T)": 8.66}, {"member": "Pd(CO)2", "ωB97M-V": 8.41, "PBE0-D3(BJ)": 8.55, "r²SCAN-D4": 8.76, "B2GP-PLYP-D3(BJ)": 8.75, "CCSD(T)": 8.61}, {"member": "Pd(CO)3", "ωB97M-V": 9.05, "PBE0-D3(BJ)": 9.16, "r²SCAN-D4": 9.33, "B2GP-PLYP-D3(BJ)": 9.38, "CCSD(T)": 9.09}, {"member": "Pd(CO)4", "ωB97M-V": 8.86, "PBE0-D3(BJ)": 8.98, "r²SCAN-D4": 9.17, "B2GP-PLYP-D3(BJ)": 9.27}], "agreement": {"margin": 0.05, "all methods": {"on_each_member's_sign": {"agree": 4, "disagree": 0}, "on_each_pair's_order": {"agree": 5, "disagree": 0, "too_close_to_tell": 1}}, "PBE0-D3(BJ) against ωB97M-V": {"on_each_member's_sign": {"agree": 4, "disagree": 0}, "on_each_pair's_order": {"agree": 5, "disagree": 0, "too_close_to_tell": 1}, "mean_difference": 0.115, "mean_absolute_difference_as_percent_of_the_mean_size": 1.3, "mean_absolute_difference_in_changes_between_members_as_percent_of_their_mean_size": 7.0}, "r²SCAN-D4 against ωB97M-V": {"on_each_member's_sign": {"agree": 4, "disagree": 0}, "on_each_pair's_order": {"agree": 5, "disagree": 0, "too_close_to_tell": 1}, "mean_difference": 0.297, "mean_absolute_difference_as_percent_of_the_mean_size": 3.4, "mean_absolute_difference_in_changes_between_members_as_percent_of_their_mean_size": 14.4}, "B2GP-PLYP-D3(BJ) against ωB97M-V": {"on_each_member's_sign": {"agree": 4, "disagree": 0}, "on_each_pair's_order": {"agree": 5, "disagree": 0, "too_close_to_tell": 1}, "mean_difference": 0.34, "mean_absolute_difference_as_percent_of_the_mean_size": 3.9, "mean_absolute_difference_in_changes_between_members_as_percent_of_their_mean_size": 17.5}, "CCSD(T) against ωB97M-V": {"on_each_member's_sign": {"agree": 3, "disagree": 0}, "on_each_pair's_order": {"agree": 2, "disagree": 0, "too_close_to_tell": 1}, "mean_difference": 0.137, "mean_absolute_difference_as_percent_of_the_mean_size": 1.6, "mean_absolute_difference_in_changes_between_members_as_percent_of_their_mean_size": 25.0}}}, {"quantity": "the adiabatic ionisation energy, in eV", "methods_and_checks": ["Single points in PySCF, in a triple-zeta basis with diffuse functions (quadruple zeta for CCSD(T)), on ωB97X-D3(BJ) structures, with a shared spin–orbit shift and, unless the value is vertical, zero-point energy. A member may never have been made. Each ion has the lowest form that any start reached. Other isomers weren't searched for, and may lie lower. The check that follows covers only the members that are marked as within it. On 23 measured adiabatic ionisation energies of transition metals' compounds (small oxides, carbonyls, Cp compounds and three monofluorides), ωB97M-V is off by a mean of 0.22 eV (2.9%), which passes the limit of 5% that was set beforehand, as do its trends."], "members": [{"member": "Pd(CO)", "ωB97M-V": 8.34, "PBE0-D3(BJ)": 8.52, "r²SCAN-D4": 8.76, "B2GP-PLYP-D3(BJ)": 8.69, "CCSD(T)": 8.57}, {"member": "Pd(CO)2", "ωB97M-V": 8.2, "PBE0-D3(BJ)": 8.42, "r²SCAN-D4": 8.71, "B2GP-PLYP-D3(BJ)": 8.63, "CCSD(T)": 8.47}, {"member": "Pd(CO)3", "ωB97M-V": 8.14, "PBE0-D3(BJ)": 8.33, "r²SCAN-D4": 8.6, "B2GP-PLYP-D3(BJ)": 8.56, "CCSD(T)": 8.27}, {"member": "Pd(CO)4", "ωB97M-V": 7.96, "PBE0-D3(BJ)": 8.17, "r²SCAN-D4": 8.47, "B2GP-PLYP-D3(BJ)": 8.49}], "agreement": {"margin": 0.05, "all methods": {"on_each_member's_sign": {"agree": 4, "disagree": 0}, "on_each_pair's_order": {"agree": 5, "disagree": 0, "too_close_to_tell": 1}}, "PBE0-D3(BJ) against ωB97M-V": {"on_each_member's_sign": {"agree": 4, "disagree": 0}, "on_each_pair's_order": {"agree": 6, "disagree": 0}, "mean_difference": 0.2, "mean_absolute_difference_as_percent_of_the_mean_size": 2.5, "mean_absolute_difference_in_changes_between_members_as_percent_of_their_mean_size": 11.7}, "r²SCAN-D4 against ωB97M-V": {"on_each_member's_sign": {"agree": 4, "disagree": 0}, "on_each_pair's_order": {"agree": 5, "disagree": 0, "too_close_to_tell": 1}, "mean_difference": 0.475, "mean_absolute_difference_as_percent_of_the_mean_size": 5.8, "mean_absolute_difference_in_changes_between_members_as_percent_of_their_mean_size": 26.7}, "B2GP-PLYP-D3(BJ) against ωB97M-V": {"on_each_member's_sign": {"agree": 4, "disagree": 0}, "on_each_pair's_order": {"agree": 6, "disagree": 0}, "mean_difference": 0.433, "mean_absolute_difference_as_percent_of_the_mean_size": 5.3, "mean_absolute_difference_in_changes_between_members_as_percent_of_their_mean_size": 45.8}, "CCSD(T) against ωB97M-V": {"on_each_member's_sign": {"agree": 3, "disagree": 0}, "on_each_pair's_order": {"agree": 3, "disagree": 0}, "mean_difference": 0.21, "mean_absolute_difference_as_percent_of_the_mean_size": 2.6, "mean_absolute_difference_in_changes_between_members_as_percent_of_their_mean_size": 70.0}}}, {"quantity": "the adiabatic electron affinity, in eV", "methods_and_checks": ["Single points in PySCF, in a triple-zeta basis with diffuse functions (quadruple zeta for CCSD(T)), on ωB97X-D3(BJ) structures, with a shared spin–orbit shift and, unless the value is vertical, zero-point energy. A member may never have been made. Each ion has the lowest form that any start reached. Other isomers weren't searched for, and may lie lower. The check that follows covers only the members that are marked as within it. On 36 measured adiabatic electron affinities of transition metals' compounds (mostly oxides and carbonyls, with only two halides), ωB97M-V is off by a mean of 0.20 eV (9.8%), which passes the limit of 12% that was set beforehand, as do its trends."], "members": [{"member": "Pd(CO)", "ωB97M-V": 0.26, "PBE0-D3(BJ)": 0.52, "r²SCAN-D4": 0.69, "B2GP-PLYP-D3(BJ)": 0.53, "CCSD(T)": 0.57}, {"member": "Pd(CO)2", "ωB97M-V": 0.35, "PBE0-D3(BJ)": 0.65, "r²SCAN-D4": 0.83, "B2GP-PLYP-D3(BJ)": 0.48, "CCSD(T)": 0.45}, {"member": "Pd(CO)3", "ωB97M-V": 0.6, "PBE0-D3(BJ)": 0.97, "r²SCAN-D4": 1.22, "B2GP-PLYP-D3(BJ)": 0.87, "CCSD(T)": 0.76}, {"member": "Pd(CO)4", "note": "Pd(CO)4⁻ has 1 stretched or broken Pd–C bond (3.70 Å). Without the long bond, its pieces are C3O3Pd (Hirshfeld charge -0.91) and CO (Hirshfeld charge -0.09). So this value isn't comparable with an intact ion's.", "ωB97M-V": 0.32, "PBE0-D3(BJ)": 0.62, "r²SCAN-D4": 0.77, "B2GP-PLYP-D3(BJ)": 0.41}], "agreement": {"margin": 0.05, "all methods": {"on_each_member's_sign": {"agree": 4, "disagree": 0}, "on_each_pair's_order": {"agree": 3, "disagree": 2, "too_close_to_tell": 1}}, "PBE0-D3(BJ) against ωB97M-V": {"on_each_member's_sign": {"agree": 4, "disagree": 0}, "on_each_pair's_order": {"agree": 5, "disagree": 0, "too_close_to_tell": 1}, "mean_difference": 0.307, "mean_absolute_difference_as_percent_of_the_mean_size": 80.4, "mean_absolute_difference_in_changes_between_members_as_percent_of_their_mean_size": 31.4}, "r²SCAN-D4 against ωB97M-V": {"on_each_member's_sign": {"agree": 4, "disagree": 0}, "on_each_pair's_order": {"agree": 5, "disagree": 0, "too_close_to_tell": 1}, "mean_difference": 0.495, "mean_absolute_difference_as_percent_of_the_mean_size": 129.4, "mean_absolute_difference_in_changes_between_members_as_percent_of_their_mean_size": 57.1}, "B2GP-PLYP-D3(BJ) against ωB97M-V": {"on_each_member's_sign": {"agree": 4, "disagree": 0}, "on_each_pair's_order": {"agree": 3, "disagree": 1, "too_close_to_tell": 2}, "mean_difference": 0.19, "mean_absolute_difference_as_percent_of_the_mean_size": 49.7, "mean_absolute_difference_in_changes_between_members_as_percent_of_their_mean_size": 64.8}, "CCSD(T) against ωB97M-V": {"on_each_member's_sign": {"agree": 3, "disagree": 0}, "on_each_pair's_order": {"agree": 2, "disagree": 1}, "mean_difference": 0.19, "mean_absolute_difference_as_percent_of_the_mean_size": 47.1, "mean_absolute_difference_in_changes_between_members_as_percent_of_their_mean_size": 61.8}}}, {"quantity": "the peak of the total cross section for ionisation by electrons, in Å²", "methods_and_checks": ["The binary-encounter-Bethe (BEB) model, on PySCF's Hartree–Fock orbitals with its threshold moved to DFT's ionisation energy, or on G₀W₀'s levels from ωB97X-D3(BJ). Both have core potentials beyond Ne. On 1 measured peak cross section of a transition metal's compound, BEB on Hartree–Fock's levels is off by 0.30 Å² (2.0%), but that is too few to judge."], "members": [{"member": "Pd(CO)", "BEB on Hartree–Fock's levels": 8.85, "BEB on G₀W₀'s levels": 10.4}, {"member": "Pd(CO)2", "BEB on Hartree–Fock's levels": 10.8, "BEB on G₀W₀'s levels": 12.8}, {"member": "Pd(CO)3", "BEB on Hartree–Fock's levels": 13.1, "BEB on G₀W₀'s levels": 15.3}, {"member": "Pd(CO)4", "BEB on Hartree–Fock's levels": 15.8, "BEB on G₀W₀'s levels": 18.1}], "agreement": {"BEB on G₀W₀'s levels against BEB on Hartree–Fock's levels": {"on_each_member's_sign": {"agree": 4, "disagree": 0}, "on_each_pair's_order": {"agree": 6, "disagree": 0}, "mean_difference": 2.01, "mean_absolute_difference_as_percent_of_the_mean_size": 16.6, "mean_absolute_difference_in_changes_between_members_as_percent_of_their_mean_size": 10.6}}}, {"quantity": "the mean static electronic polarisability, in Å³", "methods_and_checks": ["ωB97M-V without its VV10 term, in PySCF, with all electrons in x2c-TZVPPall and diffuse functions. The polarisability is the electronic part alone, from the dipole in small static fields. The check that follows covers only the members that are marked as within it. On 16 measured polarisabilities (of hydrides, halides, three metallocenes and OsO4), ωB97M-V is off by a mean of 0.31 Å³ (3.6%), which passes the limit of 6% that was set beforehand, as do its trends."], "members": [{"member": "Pd(CO)", "ωB97M-V": 6.41}, {"member": "Pd(CO)2", "ωB97M-V": 9.85}, {"member": "Pd(CO)3", "ωB97M-V": 11.5}, {"member": "Pd(CO)4", "ωB97M-V": 13.7}]}]}